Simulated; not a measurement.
{"formula": "Ti3InCN", "space_group": "P-3m1", "property": "optical response and colour of a metal", "method": {"name": "r²SCAN", "program": "dft", "known_error": "In our tests on 21 metals, its reflectance near 633 nm missed the measured one by 4 percentage points in the median, but by 19 to 28 in copper, TiN and AuAl₂, and in an earlier test by 38 in VN."}, "notes": ["The spectrum is that of independent particles, without local fields or spin–orbit coupling. The free electrons' damping isn't calculated, but taken as 0.1 eV. The transitions between bands are smeared by 0.1 eV, and their lifetimes, which would smooth peaks and dips, are left out.", "A reflectance is a flat surface's at normal incidence, and the colour is that of its mirror reflection in daylight. They and ε are means over polarisations. The film is free-standing and has that mean ε, and the sunlight is AM1.5G. The sphere is far smaller than the wavelength, and a value for a range is a mean over photon energy.", "The lowest plasmon is taken as the first energy at which ε₁ rises through zero with an ε₂ under 2, or under 5 if that zero is sharp. The strongest peak of energy loss can lie far higher. Over 8 eV ε₁ often grazes zero, so the plasmon can be many eV wide, and another zero could have counted. Its energy hasn't been tested against measurement."], "values": {"unscreened_plasma_energy_of_free_electrons_eV": 2.51, "least_unscreened_plasma_energy_over_polarisations_eV": 1.33, "polarisation_of_plasmon_and_onset": "across c", "lowest_plasmon_eV": 14.34, "interband_onset_eV": null, "reflectance_percent": {"450 nm": 51, "550 nm": 51, "633 nm": 53, "650 nm": 52}, "permittivity_at_633_nm": {"ε1": 3.4, "ε2": 22}, "interband_ε2": {"0.5 eV": 68, "0.75 eV": 44, "1 eV": 37, "1.25 eV": 30, "1.5 eV": 24, "2 eV": 21, "3 eV": 12, "5 eV": 9.1}, "colour_CIELAB": {"L*": 77, "a*": 1, "b*": 1, "C*": 1}, "sunlight_absorbed_by_an_opaque_piece_percent": 45, "daylight_through_a_10_nm_film_percent": 23, "width_of_hyperbolic_range_eV": 0.0, "absorption_of_a_small_sphere_in_water_um2_per_um3": {"400 to 700 nm": 15, "700 to 1350 nm": 5.2}, "mean_interband_ε2_from_800_to_2500_nm": 38}, "structure": {"cell": {"a": 3.094, "c": 18.877}, "sites": [["Ti", "1a", 0, 0, 0], ["Ti", "1b", 0, 0, 0.5], ["Ti", "2d", "1/3", "2/3", 0.1198], ["Ti", "2d", "1/3", "2/3", 0.3761], ["In", "2c", 0, 0, 0.2471], ["C", "2d", "1/3", "2/3", 0.5685], ["N", "2d", "1/3", "2/3", 0.9345]], "relaxed_in": "r²SCAN", "starting_structure": "a calculated one from the Open Quantum Materials Database"}, "ground_state": {"method": "r²SCAN", "program": "dft", "energy_above_hull_meV_per_atom": 14, "magnetic_order": "none"}, "notes_on_the_results": {"notes": ["The free electrons' plasma energy is 2.51 eV (2.9 across c and 1.3 along c). The plasmon is given for light polarised across c, where the crystal conducts best. That polarisation's ε₁ first rises through zero at 0.74 eV, but with an ε₂ of 47 that is too damped to count as a plasmon. The lowest zero that is sharp, or has little loss, is the plasmon at 14.34 eV.", "Up to 8 eV, the mean ε₂ of the transitions between bands has a local peak of 8.5 at 6.7 eV. For light polarised across c, the ε₂ of the transitions between bands is already over 1 at 0.3 eV, the lowest energy that is looked at, so no onset is given. A clear window, in which it stays under 1 just above the plasmon, is looked for only where the plasmon lies under 5 eV.", "Between 0.5 and 5 eV, a small sphere of it in water absorbs with its most prominent peak at 3.16 eV, where its cross-section for each volume is 27 μm² per μm³ and ε is −0.72 + 9.0i for the polarisation that absorbs most. By 5 eV that cross-section has risen further, to 55. The sphere's plasmon needs ε₁ near −3.5 and a small ε₂.", "From 1.01 eV to 1.55 eV, ε₁ is negative for one polarisation and positive for another, and that is the widest of several such stretches. But to count as hyperbolic it has to be larger in size than ε₂ in both, and no such range is 0.05 eV wide. Within that stretch it comes nearest at 1.40 eV, where ε is −3.5 + 26i across c and 6.4 + 32i along c."]}, "run_times": {"this_property": ["r²SCAN single point with independent-particle optics (12 atoms, 450 k-points, 139 bands, k·p interpolation between the k-points): 2.0 min on 4 vCPUs (AMD EPYC)."]}}